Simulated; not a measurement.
{"formula": "GdCl3", "space_group": "Cmcm", "property": "orbital make-up of the electronic states", "method": {"name": "r²SCAN+rVV10, with Löwdin's projections of the states", "program": "our DFT code", "known_error": "In our tests on 61 crystals, our DFT code and VASP agreed within 0.05 eV on a centre and 1 point on a share nine times in ten, but another choice of orbitals often changes a share by 10 to 60% of itself, and typically moves a centre by 0.1 eV, or by 0.3 for an early metal's d and 0.7 for a metal's p."}, "notes": ["Our DFT code projects the states on free atoms' orbitals, made orthogonal by Löwdin's method, and our own script averages over energy, so counts and shares are approximate.", "A shell's centre is the mean energy of the middle 80% of its filled states, over all its element's atoms, and its marks are the means around their 10% and 90% points. Its count includes its share of the bonds, so a formally empty shell has one too.", "r²SCAN puts Gd's filled 4f states about 3 eV too high, and its empty ones too low.", "Energies are from the valence-band top, and states are counted down to −12 eV, or −17 for Gd 5d and Cl 3p. A shell may have gaps between its marks, so its centre is a mean and needn't be a level. Weight in a distant band can pull a mark far out, and the centre too.", "The shares of the highest filled and the lowest empty state are means over any states that are degenerate with them. Those within 0.3 eV can differ, since a flatter band nearby can outweigh that state.", "The rest of the states lies in shells that aren't named, such as most elements' outer s, or in no orbital, as between the atoms. Most metals' empty p shells aren't projected on, so their neighbours' counts and shares take in part of that weight.", "The d shell of Gd is wide enough to take in part of the neighbours' states, so its weight in the filled states can be too high.", "These states are calculated without spin–orbit coupling, which would split Gd 4f.", "The remaining notes are on the crystal's structure and ground state.", "The gap of a halide in r²SCAN+rVV10 is typically 25 to 35% too narrow, by our tests.", "r²SCAN+rVV10 can choose the wrong magnetic order, or give one to a crystal that really has none."], "caution": "The crystal's structure or ground state is in some doubt; see the notes after the results.", "values": {"filled_shells": {"Gd 5d": {"electrons_per_atom": 1.6, "centre_eV": null, "lower_mark_eV": null, "upper_mark_eV": -1.2}, "Gd 4f": {"electrons_per_atom": 7.1, "centre_eV": -3.68, "lower_mark_eV": -3.8, "upper_mark_eV": -3.5}, "Cl 3p": {"electrons_per_atom": 5.4, "centre_eV": -1.81, "lower_mark_eV": -3.3, "upper_mark_eV": -0.6}}, "shares_within_0.3_eV_of_the_valence_band_top_percent": {"Cl 3p": 97, "Gd 5d": 1, "Gd 4f": 1, "the rest": 1}, "shares_within_0.3_eV_of_the_conduction_band_bottom_percent": {"Gd 4f": 98, "Cl 3p": 1, "Gd 5d": 1, "the rest": 1}, "shares_of_the_highest_filled_state_percent": {"Cl 3p": 98, "Gd 5d": 1, "the rest": 1}, "shares_of_the_lowest_empty_state_percent": {"Gd 4f": 98, "the rest": 1}, "other_spins_edge_below_the_valence_band_top_eV": 0.01, "other_spins_edge_above_the_conduction_band_bottom_eV": 0.32, "top_and_bottom_have_opposite_spins": false}, "structure": {"cell": {"a": 3.865, "b": 11.682, "c": 8.512}, "sites": [["Gd", "4c", 0, 0.2434, 0.25], ["Cl", "4c", 0, 0.5829, 0.25], ["Cl", "8f", 0, 0.1465, 0.5655]], "relaxed_in": "r²SCAN+rVV10", "starting_structure": "a calculated one from the Open Quantum Materials Database"}, "ground_state": {"method": "r²SCAN+rVV10", "program": "our DFT code", "energy_above_hull_meV_per_atom": 0, "magnetic_order": "ferromagnetic", "kind_of_order_is_decided_in_this_method": false}, "notes_on_the_results": {"notes": ["Part of Gd 5d lies far down, among the s bands, which pull its lower mark down to −13.9 eV, and can pull its centre too, which comes out at −4.00 eV, so neither is given as a value.", "The remaining notes are on the crystal's structure and ground state.", "The magnetic order is undecided, since the lowest states are too close to rank with confidence."]}, "run_times": {"this_property": ["Our DFT code, r²SCAN+rVV10 single point with density of states (8 atoms, 147 k-points, 1,575-point k-mesh for the density of states, spin-polarised): 56 s on 16 vCPUs (Intel Xeon)."]}}